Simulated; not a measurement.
{"formula": "La2NiSi", "space_group": "R3m", "property": "optical response and colour of a metal", "method": {"name": "r²SCAN", "program": "dft", "known_error": "In our tests on 21 metals, its reflectance near 633 nm missed the measured one by 4 percentage points in the median, but by 19 to 28 in copper, TiN and AuAl₂, and in an earlier test by 38 in VN."}, "notes": ["The spectrum is that of independent particles, without local fields or spin–orbit coupling. The free electrons' damping isn't calculated, but taken as 0.1 eV. The transitions between bands are smeared by 0.1 eV, and their lifetimes, which would smooth peaks and dips, are left out.", "A reflectance is a flat surface's at normal incidence, and the colour is that of its mirror reflection in daylight. They and ε are means over polarisations. The film is free-standing and has that mean ε, and the sunlight is AM1.5G. The sphere is far smaller than the wavelength, and a value for a range is a mean over photon energy. The dip is the lowest clear local minimum from 390 to 750 nm, and its place is only rough.", "The lowest plasmon is taken as the first energy at which ε₁ rises through zero with an ε₂ under 2, or under 5 if that zero is sharp. The strongest peak of energy loss can lie far higher. Over 8 eV ε₁ often grazes zero, so the plasmon can be many eV wide, and another zero could have counted. Its energy hasn't been tested against measurement.", "The remaining notes are on the crystal's structure and ground state.", "r²SCAN can give a metal moments that are too large, or that the real one lacks, and can choose the wrong order."], "caution": "The crystal's structure or ground state is in some doubt; see the notes after the results.", "structure": {"cell": {"a": 4.146, "c": 22.766}, "sites": [["La", "3a", 0, 0, 0], ["La", "3a", 0, 0, 0.1668], ["Ni", "3a", 0, 0, 0.4127], ["Si", "3a", 0, 0, 0.7533]], "relaxed_in": "r²SCAN", "starting_structure": "a calculated one from the Alexandria database"}, "values": {"unscreened_plasma_energy_of_free_electrons_eV": 0.82, "least_unscreened_plasma_energy_over_polarisations_eV": 0.69, "polarisation_of_plasmon_and_onset": "across c", "lowest_plasmon_eV": 12.59, "interband_onset_eV": null, "reflectance_percent": {"450 nm": 49, "550 nm": 47, "633 nm": 47, "650 nm": 47}, "permittivity_at_633_nm": {"ε1": 3.9, "ε2": 16}, "dip_in_reflectance": {"wavelength_nm": 560, "reflectance_percent": 47}, "interband_ε2": {"0.5 eV": 51, "0.75 eV": 27, "1 eV": 25, "1.25 eV": 20, "1.5 eV": 18, "2 eV": 16, "3 eV": 10, "5 eV": 6.6}, "colour_CIELAB": {"L*": 75, "a*": -1, "b*": -1, "C*": 2}, "sunlight_absorbed_by_an_opaque_piece_percent": 50, "daylight_through_a_10_nm_film_percent": 28, "width_of_hyperbolic_range_eV": 0.0, "absorption_of_a_small_sphere_in_water_um2_per_um3": {"400 to 700 nm": 18, "700 to 1350 nm": 5.7}, "mean_interband_ε2_from_800_to_2500_nm": 26}, "ground_state": {"method": "r²SCAN", "program": "dft", "energy_above_hull_meV_per_atom": 28, "magnetic_order": "ferrimagnetic", "kind_of_order_is_decided_in_this_method": false}, "notes_on_the_results": {"notes": ["The free electrons' plasma energy is 0.82 eV (0.9 across c and 0.7 along c). The plasmon is given for light polarised across c, where the crystal conducts best. That polarisation's ε₁ first rises through zero at 4.31 eV, but with an ε₂ of 4.7 that is too damped to count as a plasmon. With such a loss a zero counts only if its width is under a fifth of its energy, and this one's width is 1.60 eV. The lowest zero that is sharp, or has little loss, is the plasmon at 12.59 eV.", "Up to 8 eV, the mean ε₂ of the transitions between bands has a local peak of 52 at 0.5 eV. For light polarised across c, the ε₂ of the transitions between bands is already over 1 at 0.3 eV, the lowest energy that is looked at, so no onset is given. A clear window, in which it stays under 1 just above the plasmon, is looked for only where the plasmon lies under 5 eV.", "At 633 nm, by axis, ε is 2.3 + 18i across c and 7.0 + 12i along c. Depending on the polarisation, it reflects 50% across c and 40% along c, a contrast of 10 points.", "Between 0.5 and 5 eV, a small sphere of it in water absorbs with its most prominent peak at 3.76 eV, where its cross-section for each volume is 61 μm² per μm³ and ε is −2.5 + 5.8i for the polarisation that absorbs most. The sphere's plasmon needs ε₁ near −3.5 and a small ε₂.", "From 2.83 eV to 3.60 eV, ε₁ is negative for one polarisation and positive for another, and that is the widest of several such stretches. But to count as hyperbolic it has to be larger in size than ε₂ in both, and no such range is 0.05 eV wide. Within that stretch it comes nearest at 3.28 eV, where ε is −2.3 + 9.3i across c and 2.0 + 8.6i along c.", "These are the figures of the magnetic order that is given, and can change much with that order. The plasma energy and colour can be far off if the moments are false. Local fields would change ε most for light polarised perpendicular to its layers. r²SCAN misplaces the f levels of La, so the transitions from or to them are unreliable.", "The remaining notes are on the crystal's structure and ground state.", "The crystal's relaxation moved far from the starting structure.", "The magnetic order is undecided, since a rougher run with opposed spins, which are slight within the atomic spheres, ended near or below parallel spins and wasn't followed up."]}, "run_times": {"this_property": ["r²SCAN single point with independent-particle optics (4 atoms, 2,048 k-points, 84 bands, k·p interpolation between the k-points, spin-polarised): 2.4 min on 16 vCPUs (Intel Xeon)."]}}